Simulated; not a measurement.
{"formula": "Sn", "space_group": "I4_1/amd", "property": "plasma frequency and Fermi velocity", "method": {"name": "r²SCAN", "program": "The DFT code and BoltzTraP2 26.3.1", "known_error": "In our tests on 28 metals, its plasma frequencies missed the measured ones by 13% in the median and were mostly too high, most of all in the magnets Fe and FeSn, at 1.7 and 2.6 times the measured."}, "notes": ["BoltzTraP2 interpolated the bands from 357 irreducible k-points. The sums over the Fermi surface are at 300 K, without spin–orbit coupling. The plasma frequency is Drude's, unscreened. All electrons are taken to have one mean free path λ, which isn't calculated. Correlations that make electrons heavier are left out.", "The remaining notes are on the crystal's structure and ground state.", "A real form can lie above another if it is made at high pressure or temperature. DFT can also misrank two forms, as r²SCAN puts rutile above anatase, and hcp Co above bcc.", "r²SCAN puts grey tin, the reference for Sn, about 0.1 eV per atom too far below white tin, the metal (against the real difference in Mehl et al., arXiv:2010.07168). So a metal's formation energy can be about 0.1 eV too high for each Sn atom, as our fit to measured intermetallics also finds, with a wide scatter. That changes its energy above the hull only where elemental Sn is a competing phase."], "caution": "The crystal's structure or ground state is in some doubt; see the notes after the results.", "structure": {"origin_choice": 2, "cell": {"a": 5.881, "c": 3.19}, "sites": [["Sn", "4a", 0, 0.75, 0.125]], "relaxed_in": "r²SCAN", "starting_structure": "a measured one from the Crystallography Open Database"}, "values": {"plasma_frequency_eV": 9.14, "rms_fermi_velocity_1e5_m_per_s": 14.3, "resistivity_times_mean_free_path_1e-16_ohm_m2": 8.71, "lowest_plasma_frequency_eV": 8.46, "highest_plasma_frequency_eV": 9.47, "resistivity_times_mean_free_path_along_best_axis_1e-16_ohm_m2": 8.32, "resistivity_times_mean_free_path_along_worst_axis_1e-16_ohm_m2": 9.63}, "ground_state": {"method": "r²SCAN", "program": "dft", "energy_above_hull_meV_per_atom": 126, "magnetic_order": "none"}, "notes_on_the_results": {"notes": ["The plasma frequency is 9.47 eV in the ab plane and 8.46 along c, with a root mean square of 9.14.", "The resistivity times λ is 8.32 × 10⁻¹⁶ Ω m² in the ab plane and 9.63 along c, with a harmonic mean of 8.71.", "The remaining notes are on the crystal's structure and ground state.", "Another structure of this formula, a measured one (COD 9008568) in space group Fd-3m, lies 126 meV per atom below the crystal."]}, "run_times": {"this_property": ["r²SCAN single point with band energies, 3 runs (2 atoms, 768 k-points): from 3 s (bands at 134 k-points) to 4 s (bands at 320 k-points) on 4 vCPUs (AMD EPYC), summing to 10 s.", "BoltzTraP2, band interpolation and Boltzmann transport, 2 runs (2 atoms, 4 bands): 7 s (134 irreducible k-points) and 9 s (357 irreducible k-points) on 4 vCPUs (Intel Xeon).", "Together these used 1.7 vCPU-minutes."]}}